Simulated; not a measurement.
{"formula": "EuIrAgH6", "space_group": "F-43m", "property": "band gap", "method": {"name": "HSE06, without phonons or spin–orbit coupling", "program": "our DFT code", "known_error": "In our tests on three rock-salt chalcogenides of divalent europium, HSE06's gap was 1 to 1.5 eV narrower than the measured one, and we have no test on its other compounds."}, "notes": ["The least direct gap is taken within one spin.", "With divalent europium this gap depends on the code: VASP's is usually about 0.3 eV narrower than our DFT code's.", "HSE06 with spin–orbit coupling isn't set up here for magnets.", "Spin–orbit coupling, which is left out, may change this gap.", "The remaining notes are on the crystal's structure and ground state.", "r²SCAN can make the volume of a compound of divalent Eu 5% too small.", "r²SCAN puts europium's filled 4f states too high, so the real gap may be much wider than r²SCAN's.", "r²SCAN can choose the wrong magnetic order, or give one to a crystal that really has none."], "structure": {"cell": {"a": 7.217}, "sites": [["Eu", "4a", 0, 0, 0], ["Ir", "4c", 0.25, 0.25, 0.25], ["Ag", "4b", 0.5, 0.5, 0.5], ["H", "24g", 0.018, 0.25, 0.25]], "relaxed_in": "r²SCAN", "starting_structure": "a calculated one, made by putting other elements into a structure from the Materials Project or the Crystallography Open Database and relaxing it with the learned potential PET-OMat"}, "values": {"band_gap_eV": 1.73, "gap_type": "indirect, but nearly direct", "valence_top_at": "L", "conduction_bottom_at": "X", "least_direct_gap_eV": 1.74, "least_direct_gap_at": "X", "band_gap_with_spin_orbit_eV": null}, "ground_state": {"method": "r²SCAN", "program": "our DFT code", "energy_above_hull_meV_per_atom": 0, "band_gap_eV": 0.15, "band_gap_with_spin_orbit_eV": 0.0, "magnetic_order": "ferromagnetic"}, "notes_on_the_results": {"notes": ["Both edges belong to the majority spin."]}, "run_times": {"this_property": ["Our DFT code, HSE06 single point with band energies (9 atoms, 4×4×4 k-mesh, bands at 1 k-point, spin-polarised): 9 s on 16 vCPUs (Intel Xeon)."]}}